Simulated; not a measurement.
{"formula": "La3Au4Zn2", "space_group": "C2/m", "property": "orbital make-up of the electronic states", "method": {"name": "r²SCAN, with Löwdin's projections of the states", "program": "our DFT code", "known_error": "In our tests on 61 crystals, our DFT code and VASP agreed within 0.05 eV on a centre and 1 point on a share nine times in ten, but another choice of orbitals often changes a share by 10 to 60% of itself, and typically moves a centre by 0.1 eV, or by 0.3 for an early metal's d and 0.7 for a metal's p."}, "notes": ["Our DFT code projects the states on free atoms' orbitals, made orthogonal by Löwdin's method, and our own script averages over energy, so counts and shares are approximate.", "A shell's centre is the mean energy of the middle 80% of its filled states, over all its element's atoms, and its marks are the means around their 10% and 90% points. Its count includes its share of the bonds, so a formally empty shell has one too.", "In our tests against measurement (in arXiv:1505.05245 and arXiv:2007.11150), r²SCAN put the d states of Zn and Cd 1.6 to 3.2 eV too high.", "Energies are from the Fermi level, and states are counted down to −12 eV, or −17 for La 5d and Zn 3d. A shell may have gaps between its marks, so its centre is a mean and needn't be a level. Weight in a distant band can pull a mark far out, and the centre too.", "Densities of states are of both spins, and are converged to about 5%, except beside narrow peaks and in dips. Those at the Fermi level are averaged over about 0.1 eV, so beside a steep edge they take in its tail.", "The rest of the states lies in shells that aren't named, such as most elements' outer s, or in no orbital, as between the atoms. Most metals' empty p shells aren't projected on, so their neighbours' counts and shares take in part of that weight.", "The d shell of La is wide enough to take in part of the neighbours' states, so its weight in the filled states and at the Fermi level can be too high.", "The f shell of La is empty in the free atom, so its count is mixed in from other states, and its weight in the filled states and at the Fermi level depends much on the projection.", "These states are calculated without spin–orbit coupling, which would split Au 5d."], "caution": "The crystal's structure or ground state is in some doubt; see the notes after the results.", "structure": {"cell": {"a": 11.112, "b": 4.624, "c": 8.926, "beta": 112.37}, "sites": [["La", "2a", 0, 0, 0], ["La", "4i", 0.3413, 0, 0.3269], ["Au", "4i", 0.0688, 0, 0.3909], ["Au", "4i", 0.285, 0, 0.9337], ["Zn", "4i", 0.3766, 0, 0.7054]], "relaxed_in": "r²SCAN", "starting_structure": "a calculated one from the Open Quantum Materials Database"}, "values": {"filled_shells": {"La 5d": {"electrons_per_atom": 2.4, "centre_eV": -2.48, "lower_mark_eV": -6.0, "upper_mark_eV": -0.2}, "La 4f": {"electrons_per_atom": 0.2, "centre_eV": -1.99, "lower_mark_eV": -5.4, "upper_mark_eV": -0.1}, "Au 5d": {"electrons_per_atom": 9.6, "centre_eV": -4.87, "lower_mark_eV": -5.9, "upper_mark_eV": -3.9}, "Zn 3d": {"electrons_per_atom": 10.0, "centre_eV": -7.49, "lower_mark_eV": -7.6, "upper_mark_eV": -6.9}}, "states_at_the_fermi_level_per_eV_per_atom": 0.7, "mean_states_per_eV_per_atom_in_ranges_from_the_fermi_level": {"−1.5 to 0 eV": 0.46, "−0.3 to 0 eV": 0.64, "0 to 0.3 eV": 0.64, "0 to 1.5 eV": 0.75}, "shares_at_the_fermi_level_percent": {"La 5d": 58, "La 4f": 7, "Au 5d": 3, "the rest": 31}, "states_at_the_fermi_level_per_eV_per_atom_of_its_element": {"La 5d": 1.21, "La 4f": 0.15, "Au 5d": 0.053, "Zn 3d": 0.006}}, "ground_state": {"method": "r²SCAN", "program": "our DFT code", "energy_above_hull_meV_per_atom": 0, "magnetic_order": "none"}, "notes_on_the_results": {"notes": ["Within 1.5 eV of the Fermi level the density of states, per eV and atom and averaged over about 0.1 eV, is highest (1.09) at +0.90 eV. Within 1.5 eV of the Fermi level it is lowest (0.21) at −1.20 eV.", "The remaining notes are on the crystal's structure and ground state.", "Learned potentials relaxed some other structures of this formula and put them higher, and DFT didn't calculate them, so one may still be lower."]}, "run_times": {"this_property": ["Our DFT code, r²SCAN single point with density of states (9 atoms, 9×9×9 k-mesh, 16×16×16 k-mesh for the density of states): 97 s on 16 vCPUs (AMD EPYC)."]}}